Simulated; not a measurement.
{"formula": "ScN", "space_group": "Fm-3m", "property": "relaxed structure and ground state", "method": {"name": "r²SCAN", "program": "VASP 6.6.1", "in_general": "The crystal is relaxed with density functional theory in VASP, a plane-wave PAW code, using r²SCAN, a meta-GGA functional, with spin. DFT starts from a learned potential's guess (PET-MAD or PET-OMat) where that lies near the starting structure, and from the starting structure too where the guess goes far. A few collinear magnetic orders are tried wherever a moment survives, and the relaxation keeps the starting symmetry unless such an order lowers it. All this is at 0 K, for perfectly ordered crystals, without zero-point energy, spin–orbit coupling, a Hubbard U or long-range dispersion forces. VASP gives the energies, forces and stresses, and our own optimiser moves the atoms and the cell, with the stress corrected for the finite cutoff."}, "values": {"volume_Å3_per_atom": 11.37, "density_g_per_cm3": 4.3, "formation_energy_eV_per_atom": -2.181, "cohesive_energy_eV_per_atom": 6.58, "band_gap_eV": 0.33, "least_direct_gap_eV": 1.29, "magnetic_order": "none"}, "structure": {"cell": {"a": 4.498}, "sites": [["Sc", "4a", 0, 0, 0], ["N", "4b", 0.5, 0.5, 0.5]], "relaxed_in": "r²SCAN", "starting_structure": "a measured one from the Crystallography Open Database", "before_relaxation": {"space_group": "Fm-3m", "cell": {"a": 4.5}, "sites": [["Sc", "4a", 0, 0, 0], ["N", "4b", 0.5, 0.5, 0.5]]}}, "measured": ["Measured at an unlisted temperature: a = 4.500 Å (Schuster and Bauer, Journal of the Less-Common Metals 109, 345, 1985; COD 1539297). The relaxed volume is 0.1% smaller."], "notes_on_the_results": {"notes": ["Relaxed ScN: space group Fm-3m, 2 atoms in the primitive cell, 11.37 Å³ per atom, 4.30 g/cm³", "Neighbours: Sc has 6 N at 2.25 Å and 12 Sc at 3.18 Å [ScN₆ octahedron]. N has 6 Sc at 2.25 Å.", "Formation energy: −2.181 eV per atom, from hcp Sc (space group P6_3/mmc, ferromagnetic in r²SCAN, unlike the real metal; the moments lower it by about 40 meV per atom) and N₂ molecules.", "Cohesive energy: 6.58 eV per atom, from free atoms. The elements' own are Sc 4.02, N 4.78.", "Magnetism: no moments survive from a start with parallel spins.", "Band gap (r²SCAN): 0.33 eV, indirect, from Γ to X. The least direct gap is 1.29 eV, at X."]}, "run_times": {"this_calculation": ["VASP, r²SCAN single point, 3 runs (2 atoms): from 19 s (6×6×6 k-mesh, spin-polarised, light settings) to 23 s (14×14×14 k-mesh) on 4 vCPUs (AMD EPYC), summing to 64 s.", "The learned potential PET-OMat, finite-difference Hessian to precondition DFT's relaxation (2 atoms): 8 s on 4 vCPUs (Intel Xeon).", "VASP, r²SCAN relaxation (2 atoms, 432 k-points, 2 steps): 25 s on 4 vCPUs (AMD EPYC).", "VASP, r²SCAN single point with band energies (2 atoms, 10×10×10 k-mesh, bands at 189 k-points): 49 s on 4 vCPUs (AMD EPYC).", "Together these used 9.7 vCPU-minutes."]}}